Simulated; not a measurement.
{"formula": "InAsS4", "space_group": "I-4", "property": "second-order optical susceptibility", "method": {"name": "r²SCAN perturbation theory to third order, for the electrons at low frequency with the ions held, on the structure from r²SCAN+rVV10", "program": "The DFT code, with our own scripts for the figures over directions", "known_error": "In our tests on 17 crystals with gaps over 1.5 eV in r²SCAN, a main entry was typically 15% from the one measured with infrared light and at worst 3 times it, in NaNO₂, and small entries were far rougher."}, "notes": ["The response has local fields but no excitons, and keeps r²SCAN's own gap, which is about 2.2 eV on its k-mesh, though a mesh can miss the band edges.", "d is half of χ⁽²⁾, in Voigt's notation with x, y and z along a, b and c. Symmetry, and Kleinman's at low frequency, gives the entries that aren't listed, and all change sign in the inverted crystal.", "A powder's d is Kurtz and Perry's root mean square over orientations, which ignores phase matching. The largest d is a size, without its sign.", "The remaining notes are on the crystal's structure and ground state.", "The gap in r²SCAN+rVV10 is typically 20 to 30% too narrow, by our tests."], "structure": {"cell": {"a": 5.703, "c": 9.33}, "sites": [["In", "2a", 0, 0, 0], ["As", "2c", 0, 0.5, 0.25], ["S", "8g", 0.2063, 0.2518, 0.3744]], "relaxed_in": "r²SCAN+rVV10", "starting_structure": "a calculated one from the Alexandria database"}, "values": {"powder_d_pm_per_V": 31.9, "largest_d_with_pump_and_harmonic_polarised_alike_pm_per_V": 43.6, "light_polarised_for_that_d": "at θ = 55° from z and φ = 28° from x", "d_pm_per_V": {"d14": -31.5, "d31": -20.8}, "refractive_indices_for_light_polarised": {"across c": 2.325, "along c": 2.392}, "miller_ratio_pm_per_V": 0.347}, "ground_state": {"method": "r²SCAN+rVV10", "program": "dft", "energy_above_hull_meV_per_atom": 84, "magnetic_order": "none"}, "notes_on_the_results": {"notes": ["Miller's ratio is the powder's d over the cube of the mean linear susceptibility. The run bounds its own numerical error at 0.01 pm/V in an entry of d."]}, "run_times": {"this_property": ["r²SCAN DFPT Raman tensors and χ⁽²⁾ with their ground state (6 atoms, 4×4×4 k-mesh, 6×6×6 k-mesh for the density and further k-points of its own for the field's response): 40 s on 16 vCPUs (AMD EPYC)."]}}